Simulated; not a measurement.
{"formula": "MgTe", "space_group": "R-3m", "property": "Bader charges", "method": {"name": "r²SCAN+rVV10, with Bader's analysis of the density", "program": "our DFT code", "known_error": "In our tests on over 100 crystals, our DFT code's and VASP's mean charges of an element differed by 0.01 e in the median, and by about 0.3 e at most, in perchlorates, where our DFT code's match a calculation with all the electrons."}, "notes": ["A Bader charge is not an oxidation state: in a salt it's usually smaller, and in an alloy it also counts how the atoms share the space.", "Our own script averages the atoms' charges, and gives any maximum of the density on a bond between two like atoms of a non-metal or metalloid to those atoms.", "The values leave out spin–orbit coupling.", "The remaining notes are on the crystal's structure and ground state.", "The gap in r²SCAN+rVV10 is typically 20 to 30% too narrow, by our tests.", "With spin–orbit coupling a gap in r²SCAN+rVV10 is usually too narrow, so it needn't be nearer the real one than the gap without."], "caution": "The crystal's structure or ground state is in some doubt; see the notes after the results.", "structure": {"cell": {"a": 4.633, "c": 21.359}, "sites": [["Mg", "6c", 0, 0, 0.1173], ["Te", "6c", 0, 0, 0.2526]], "relaxed_in": "r²SCAN+rVV10", "starting_structure": "a calculated one from the Alexandria database"}, "values": {"mean_charges_e": {"Mg": 1.61, "Te": -1.61}, "mean_basin_volumes_Å3": {"Mg": 7.4, "Te": 58.7}}, "ground_state": {"method": "r²SCAN+rVV10", "program": "our DFT code", "energy_above_hull_meV_per_atom": 71, "magnetic_order": "none"}, "notes_on_the_results": {"notes": ["The remaining notes are on the crystal's structure and ground state.", "The crystal's relaxation began in space group P-3m1 with 12 atoms in the primitive cell, and ended within 0.03 Å of the higher symmetry of space group R-3m.", "The crystal lies 71 meV per atom above another structure of this formula, a measured one (COD 1538744) in space group P6_3mc."]}, "run_times": {"this_property": ["Our DFT code, r²SCAN+rVV10 single point with Bader charges (4 atoms, 320 k-points): 9 s on 4 vCPUs (AMD EPYC)."]}}